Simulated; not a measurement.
{"formula": "Cs2SrCeO4", "space_group": "P2/m", "property": "relaxed structure and formation energy", "method": {"name": "r²SCAN", "program": "dft", "known_error": "On oxides and halides in our tests, it missed measured formation enthalpies by 0.07 eV per atom and volumes by 1% on average. Its competing phases and elements may have used any of our builds. Put on one zero, their energies agreed within 0.13 meV per atom in nine of ten, but about one magnetic run in fifty ended in another state."}, "notes": ["A learned potential took the relaxation's first steps, and DFT finished it. No distortion of lower symmetry was looked for, except any that an order of spins or orbitals brings, so the crystal may be unstable against one.", "The hull is built from a list of measured and predicted phases of these elements, in the same method. Most of those were relaxed by a learned potential and then loosely by DFT, which in a few left the potential's cell as it was.", "A label such as Cs1 counts that element's sites, in the structure's order.", "The formation energy is relative to bcc Cs, fcc Sr (ferromagnetic in r²SCAN, unlike the real metal; the moments lower that metal by about 8 meV per Sr atom), fcc Ce and O₂ molecules.", "Our list of phases has no other structure of this formula, so none was compared.", "The gap in r²SCAN is typically 20 to 30% too narrow, by our tests."], "values": {"formation_energy_eV_per_atom": -2.643, "energy_above_hull_meV_per_atom": 0, "cohesive_energy_eV_per_atom": 4.95, "band_gap_eV": 2.37, "gap_is_direct": false, "least_direct_gap_eV": 2.42, "density_g_per_cm3": 5.72, "volume_Å3_per_atom": 20.24, "magnetic_order": "none", "dimensions_of_bonding": 3, "is_polar": false, "nearest_neighbours_Å": {"Ce–O": 2.2, "Sr–O": 2.54, "Cs–O": 3.01}, "neighbours": {"Cs1": "6 O (4 at 3.14 and 2 at 3.32 Å) [CsO₆ octahedron, angles 72 to 108°]", "Cs2": "6 O (2 at 3.01 and 4 at 3.04 Å)", "Sr": "6 O (4 at 2.54 and 2 at 2.56 Å) [SrO₆ octahedron, angles 75 to 105°]", "Ce": "6 O (2 at 2.20 and 4 at 2.38 Å) [CeO₆ octahedron, angles 78 to 102°]", "O1": "1 Ce at 2.20 Å, 2 Sr at 2.54 Å and 3 Cs (2 at 3.04 and 1 at 3.32 Å)", "O2": "2 Ce at 2.38 Å, 1 Sr at 2.56 Å and 3 Cs (1 at 3.01 and 2 at 3.14 Å)"}, "shortest_distances_of_other_pairs_Å": {"Cs–Cs": 3.69, "Sr–Ce": 3.69, "Sr–Sr": 3.7, "Ce–Ce": 3.7}, "lowest_mixture_of_other_formulas": [{"formula": "Cs2CeO3", "space_group": "Cmc2_1", "share_of_atoms": 0.75, "formation_energy_eV_per_atom": -2.525, "structure_is_from": "the Materials Project"}, {"formula": "SrO", "space_group": "Fm-3m", "share_of_atoms": 0.25, "formation_energy_eV_per_atom": -2.976, "structure_is_from": "the Materials Project"}], "energy_above_that_mixture_meV_per_atom": -5}, "structure": {"cell": {"a": 6.39, "b": 3.703, "c": 7.182, "beta": 107.66}, "sites": [["Cs", "1a", 0, 0, 0], ["Cs", "1e", 0.5, 0.5, 0], ["Sr", "1f", 0, 0.5, 0.5], ["Ce", "1g", 0.5, 0, 0.5], ["O", "2m", 0.2623, 0, 0.6663], ["O", "2n", 0.2976, 0.5, 0.3282]], "relaxed_in": "r²SCAN", "before_relaxation": {"source": "a calculated one from the Alexandria database", "space_group": "P2/m", "cell": {"a": 6.44, "b": 3.735, "c": 7.232, "beta": 107.62}, "sites": [["Cs", "1a", 0, 0, 0], ["Cs", "1e", 0.5, 0.5, 0], ["Sr", "1f", 0, 0.5, 0.5], ["Ce", "1g", 0.5, 0, 0.5], ["O", "2m", 0.2627, 0, 0.666], ["O", "2n", 0.2984, 0.5, 0.3284]]}}, "notes_on_the_results": {"notes": ["Through its 6 O, Sr shares edges with 2 Sr and 4 Ce. Through its 6 O, Ce shares edges with 4 Sr and 2 Ce. That count leaves out Cs.", "The relaxed crystal is itself among the listed phases, one from Alexandria.", "No moments survive from a start with parallel spins.", "The band gap is indirect, from Γ to the zone-boundary point k = (0, 0, 0.5). The least direct gap lies at Γ. Here k is in the reciprocal axes of the conventional cell."]}, "run_times": {"relaxation_and_ground_state": ["The learned potential PET-MAD, first guess at the structure, which DFT may not use (8 atoms): 14 s on 4 vCPUs (Intel Xeon).", "r²SCAN single point, 2 runs (8 atoms): 7 s (54 k-points, spin-polarised) and 10 s (240 k-points) on 4 vCPUs (AMD EPYC).", "r²SCAN relaxation (8 atoms, 54 k-points, 6 steps): 13 s on 4 vCPUs (Intel Xeon).", "r²SCAN single point with band energies, 2 runs (8 atoms, 54 k-points): 10 s (bands at 26 k-points) and 17 s (bands at 119 k-points) on 4 vCPUs (Intel Xeon).", "Together these used 4.7 vCPU-minutes."]}}